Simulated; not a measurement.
{"formula": "Hg2CdTe3", "space_group": "Cc", "property": "surface energy and work function", "of": {"face": "(1 1 0)", "terminations": ["Hg, with Te at 0.28 Å and Cd at 1.10 Å beneath it as cut", "Te, with Hg at 0.28 Å, Te at 1.11 Å, Hg at 1.38 Å, Te at 2.21 Å, Hg at 2.48 Å, Te at 3.31 Å and Cd at 3.59 Å beneath it as cut"]}, "method": {"name": "r²SCAN+rVV10 on a slab", "program": "dft", "known_error": "In our r²SCAN tests, work functions were 0.2 eV too low on average and up to 0.7 (37 faces of 16 crystals), and five elements' mean surface energies within 21% of measurement; compounds' are untested."}, "notes": ["The surface stress is rough: in our test on one face of a metal, it went from 0.8 to 1.9 N/m with the mesh and the thickness.", "The cut breaks 6.4 Hg–Te (2.82 to 2.83 Å) and 1.6 Cd–Te (2.82 Å) bonds per nm², for the two new faces together.", "The slab's two sides differ, so its energy and stress are their means, and any pair of numbers is in the order of the terminations.", "The slab is bare and stoichiometric. A learned potential (PET-OMat) chose its cut and starting positions, from which r²SCAN+rVV10 relaxed it, with its middle held. A reconstruction may have been missed, and no other thickness was tried.", "The values leave out spin–orbit coupling."], "caution": "Some of these results are doubtful; see the notes after them.", "structure": {"cell": {"a": 7.987, "b": 13.836, "c": 7.992, "beta": 109.48}, "sites": [["Hg", "4a", 0, 0.0832, 0], ["Hg", "4a", 0.0005, 0.25, 0.5005], ["Cd", "4a", -0.0003, 0.4166, 0.9997], ["Te", "4a", 0.3745, 0.4165, 0.1249], ["Te", "4a", 0.3755, 0.0829, 0.1256], ["Te", "4a", 0.3757, 0.2498, 0.6253]], "relaxed_in": "r²SCAN+rVV10", "starting_structure": "a calculated one from the Alexandria database", "slab": {"atoms": 24, "thickness_A": 13.2, "surface_cell": {"a": 7.99, "b": 7.99, "gamma": 80.4}}}, "values": {"mean_surface_energy_J_per_m2": 0.38, "work_function_eV": null, "mean_tensile_surface_stress_averaged_over_directions_N_per_m": 0.1, "outer_atoms_move_out_from_slab_middle_A": [{"Hg": -1.15}, {"Te": 0.16}]}, "ground_state": {"method": "r²SCAN+rVV10", "program": "dft", "energy_above_hull_meV_per_atom": 4, "magnetic_order": "none"}, "notes_on_the_results": {"notes": ["The crystal has next to no gap, but the slab has one of 0.46 eV, and its Fermi level is taken at the middle of that. So its levels are unreliable, and aren't given as values.", "Relaxing moves Hg atoms by up to 1.3 Å, so the values are of a face that has rearranged, and may no longer end as it was cut.", "The atoms of so soft a crystal can stay where the learned potential left them, with forces under the limit, so the outer atoms' moves are unsure.", "Another cut of this face gives 0.37 J/m², as the mean of its two sides.", "The remaining notes are on the crystal's structure and ground state.", "In r²SCAN+rVV10, a gap as narrow as this crystal's is often half the real one, or less."]}, "run_times": {"this_property": ["The learned potential PET-OMat, first guess at the structure, which DFT may not use (12 atoms): 9 s on 4 vCPUs (AMD EPYC).", "The learned potential PET-OMat, screening and relaxations of candidate slabs, 3 runs (at most 112 atoms): from 62 s (1 face) to 5.8 min (15 faces) on 16 vCPUs (AMD EPYC), summing to 8.1 min.", "r²SCAN+rVV10 relaxation in a fixed cell, 5 runs (24 atoms, 25 k-points, cell with vacuum): from 53 s (4 steps) to 3.1 min (7 steps) on 16 vCPUs, summing to 12 min.", "r²SCAN+rVV10 single point, 6 runs: from 54 s (12 atoms, 441 k-points) to 2.2 min (24 atoms, 49 k-points, cell with vacuum) on 16 vCPUs (AMD EPYC), summing to 11 min.", "r²SCAN+rVV10 single point (24 atoms, 49 k-points, cell with vacuum): 5.6 min on 4 vCPUs (Intel Xeon 6975P-C).", "r²SCAN+rVV10 single point (12 atoms, 490 k-points): 6 s on one H100 GPU.", "r²SCAN+rVV10 single point with band energies (24 atoms, 49 k-points, bands at 20 k-points, cell with vacuum): 7 s on one H100 GPU.", "r²SCAN+rVV10 single point with band energies, 2 runs (24 atoms, 49 k-points, bands at 20 k-points, cell with vacuum): 2.6 to 3.0 min each on 16 vCPUs (AMD EPYC).", "Together these used 10 vCPU-hours and 12 s of an H100.", "These runs were for 5 cuts of its faces together."]}}